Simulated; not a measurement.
{"formula": "Ca2PdPt4Sb3", "space_group": "P-4m2", "property": "Bader charges", "method": {"name": "r²SCAN, with Bader's analysis of the density", "program": "our DFT code", "known_error": "In our tests on over 100 crystals, our DFT code's and VASP's mean charges of an element differed by 0.01 e in the median, and by about 0.3 e at most, in perchlorates, where our DFT code's match a calculation with all the electrons."}, "notes": ["Sites are numbered by element in the order of the structure's list, and are given only where an element's atoms differ by 0.05 e or more.", "A Bader charge is not an oxidation state: in a salt it's usually smaller, and in an alloy it also counts how the atoms share the space.", "Our own script averages the atoms' charges, and gives any maximum of the density on a bond between two like atoms of a non-metal or metalloid to those atoms.", "Electrons between the atoms, as in an electride, count as an atom's unless the density has a maximum there.", "The values leave out spin–orbit coupling."], "structure": {"cell": {"a": 4.4, "c": 11.066}, "sites": [["Ca", "2g", 0, 0.5, 0.2397], ["Pd", "1a", 0, 0, 0], ["Pt", "1c", 0.5, 0.5, 0.5], ["Pt", "1d", 0, 0, 0.5], ["Pt", "2g", 0, 0.5, 0.8615], ["Sb", "1b", 0.5, 0.5, 0], ["Sb", "2g", 0, 0.5, 0.6335]], "relaxed_in": "r²SCAN", "starting_structure": "a calculated one from the Alexandria database"}, "values": {"mean_charges_e": {"Ca": 1.48, "Pd": -0.26, "Pt": -0.97, "Sb": 0.4}, "charges_of_unlike_sites_e": {"Pt1": -0.83, "Pt2": -0.83, "Pt3": -1.12, "Sb1": 0.33, "Sb2": 0.43}, "mean_basin_volumes_Å3": {"Ca": 14.4, "Pd": 19.5, "Pt": 24.9, "Sb": 22.1}}, "ground_state": {"method": "r²SCAN", "program": "our DFT code", "energy_above_hull_meV_per_atom": 93, "magnetic_order": "none"}, "run_times": {"this_property": ["Our DFT code, r²SCAN single point with Bader charges (10 atoms, 384 k-points): 40 s on 4 vCPUs (AMD EPYC)."]}}